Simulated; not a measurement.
{"formula": "Au2ZnSn", "space_group": "Pmmn", "property": "orbital make-up of the electronic states", "method": {"name": "r²SCAN, with Löwdin's projections of the states", "program": "our DFT code", "known_error": "In our tests on 61 crystals, our DFT code and VASP agreed within 0.05 eV on a centre and 1 point on a share nine times in ten, but another choice of orbitals often changes a share by 10 to 60% of itself, and typically moves a centre by 0.1 eV, or by 0.3 for an early metal's d and 0.7 for a metal's p."}, "notes": ["Our DFT code projects the states on free atoms' orbitals, made orthogonal by Löwdin's method, and our own script averages over energy, so counts and shares are approximate.", "A shell's centre is the mean energy of the middle 80% of its filled states, over all its element's atoms, and its marks are the means around their 10% and 90% points. Its count includes its share of the bonds, so a formally empty shell has one too.", "In our tests against measurement (in arXiv:1505.05245 and arXiv:2007.11150), r²SCAN put the d states of Zn and Cd 1.6 to 3.2 eV too high.", "Energies are from the Fermi level, and states are counted down to −12 eV, or −17 for Zn 3d, Sn 5s and Sn 5p. A shell may have gaps between its marks, so its centre is a mean and needn't be a level. Weight in a distant band can pull a mark far out, and the centre too.", "Densities of states are of both spins, and are converged to about 5%, except beside narrow peaks and in dips. Those at the Fermi level are averaged over about 0.1 eV, so beside a steep edge they take in its tail.", "These states are calculated without spin–orbit coupling, which would split Au 5d and Sn 5p."], "caution": "Some of these results are doubtful; see the notes after them.", "structure": {"origin_choice": 2, "cell": {"a": 4.376, "b": 5.677, "c": 6.485}, "sites": [["Au", "4e", 0.25, 0.5054, 0.2217], ["Zn", "2a", 0.25, 0.25, 0.8772], ["Sn", "2b", 0.25, 0.75, 0.6177]], "relaxed_in": "r²SCAN", "starting_structure": "a calculated one from the Alexandria database"}, "values": {"filled_shells": {"Au 5d": {"electrons_per_atom": 9.7, "centre_eV": -5.02, "lower_mark_eV": -6.7, "upper_mark_eV": -3.7}, "Zn 3d": {"electrons_per_atom": 10.0, "centre_eV": -7.57, "lower_mark_eV": -7.8, "upper_mark_eV": -6.6}, "Sn 5s": {"electrons_per_atom": 1.8, "centre_eV": -7.11, "lower_mark_eV": -9.8, "upper_mark_eV": -1.7}, "Sn 5p": {"electrons_per_atom": 2.8, "centre_eV": -3.46, "lower_mark_eV": -7.1, "upper_mark_eV": -0.5}}, "states_at_the_fermi_level_per_eV_per_atom": 0.32, "mean_states_per_eV_per_atom_in_ranges_from_the_fermi_level": {"−1.5 to 0 eV": 0.35, "−0.3 to 0 eV": 0.34, "0 to 0.3 eV": 0.32, "0 to 1.5 eV": 0.3}, "shares_at_the_fermi_level_percent": {"Sn 5p": 41, "Au 5d": 13, "Sn 5s": 6, "the rest": 40}, "states_at_the_fermi_level_per_eV_per_atom_of_its_element": {"Au 5d": 0.084, "Zn 3d": 0.006, "Sn 5s": 0.074, "Sn 5p": 0.53}}, "ground_state": {"method": "r²SCAN", "program": "our DFT code", "energy_above_hull_meV_per_atom": 43, "magnetic_order": "none"}, "notes_on_the_results": {"notes": ["Within 1.5 eV of the Fermi level the density of states, per eV and atom and averaged over about 0.1 eV, is highest (0.40) at −1.15 eV. Within 1.5 eV of the Fermi level it is lowest (0.25) at +0.65 eV.", "The rest of the states lies in shells that aren't named, such as most elements' outer s, or in no orbital, as between the atoms. At the Fermi level it is so large that the named shells are a poor description. Most metals' empty p shells aren't projected on, so their neighbours' counts and shares take in part of that weight."]}, "run_times": {"this_property": ["Our DFT code, r²SCAN single point with density of states (8 atoms, 288 k-points, 1,800-point k-mesh for the density of states): 25 s on 16 vCPUs (AMD EPYC)."]}}